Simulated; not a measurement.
{"film": "amorphous In–Zn oxide (In:Zn = 1:1)", "defect": "one added H", "series": "Added H atoms in amorphous In–Zn oxide (In:Zn = 1:1), from site to site", "method": "Plane-wave PAW DFT in our DFT code, at the one k-point (¼, ¼, ¼) and at the film's own fixed lattice. r²SCAN found the structures, with the middle of a smooth cutoff at 330 eV in the searches and then at 540 eV. HSE06, DD-PBE0 and HISS are single points at those structures, at 510 eV. DD-PBE0 has 1/ε∞ = 0.248 of exact exchange, by the film's calculated ε∞, and HISS is a double range-separated hybrid. An even number of electrons was relaxed without spin, and then tested for a lower magnetic state in r²SCAN, but in the hybrids only at saddles with a narrow gap. \"HSE06, relaxed\" is no single point, but has each structure converged again in HSE06. At each charge DFT relaxed starting structures about the site, and for a full shell that stayed there a learned potential proposed more. The lowest form at the site was taken, which needn't be the lowest in the cell. Where hops were searched, it then settled, step by step, into any lower minimum that it reaches with its electrons kept, either over less than 0.2 eV or, if that minimum is no hop away, by a way no higher than its lowest hop. Values are for the settled form unless they say otherwise. H was searched throughout one sphere, of radius 3.5 Å about an O, so its forms lie at different places. At +1 it's a hydroxyl. At −1 it was searched as H⁻ on metal, and separately as a hydroxyl beside two electrons that metals trap within 4.2 Å of the H, and a level takes the lower of those in each method unless it says otherwise. That second search mostly began by drawing two metals together as the O between them made way. It had no learned potential, hops or settling, so how fast its form arises is unknown, and charge 0 wasn't started from it. A hop moves an O or H by over 1.5 Å to another site, or changes what an H is bonded to. It keeps any trapped electrons at every minimum and saddle on its way, and in r²SCAN has a barrier back of at least 0.15 eV. Its barrier is r²SCAN's highest saddle over the start, with no zero-point energy or correction for images. Where it has several, those within 0.1 eV of that one were tested too, and some lower ones, as where its prefactor is large. Its rate adds the waiting time over any of them that lengthens the wait by a quarter or more in some method. An untested one may still be the slowest. A rate is along that one way, and counts no time in any minimum but the start. A hop's end may fall further. A single hop may be undone, so these aren't the activation energies of diffusion. Climbing-image nudged elastic bands (NEBs) ran towards the likeliest neighbouring minima. A saddle was sought at each hump, and any that converged was relaxed down both sides, until saddles, or NEBs with no hump, joined the two ends, or a few rounds had run. The lowest hops found are given, with each sort of end in turn. Rates are from harmonic transition-state theory with quantum modes and no thermal expansion, times Skodje and Truhlar's tunnelling factor for a parabolic barrier. A prefactor is one saddle's rate divided by exp(−barrier/kT), so it includes the zero-point energy, which the barrier leaves out. Every method's rate has r²SCAN's prefactor, in which any other mode within 15 cm⁻¹ of zero counts as 15. The modes are the whole cell's, at the lower cutoff. Structures and charges are r²SCAN's. In, Ga and Zn count as bonded to O within 2.65, 2.35 and 2.5 Å, and to H within 2.45, 2.2 and 2.25. A bond to O is broken or made if it passes that by 0.15 Å on both sides. Coordinates are in Å from the O, the vacant site, the H or the middle of two H.", "film's_making": "The film is modelled by 7 cubic, periodic and stoichiometric cells of 162 atoms, with no surface and no hydrogen of their own. A learned potential cooled each from a melt, at 10 K/ps from 1,900 to 700 K, at no pressure. 5 more of this film's cells were dropped for beginning to crystallise. r²SCAN relaxed the cells to zero pressure, though a cube keeps a shear stress of about 1 GPa, and aged them: it put a vacancy (neutral, and +2) or a proton at each O, or a hydride beside each metal atom, relaxed, undid that and relaxed again, and kept any form that was over 0.04 eV lower with no O–O or metal–metal bond. A wider search can still find lower ones. A sputtered or ALD film isn't made so, and its structure may differ.", "known_errors": "At 34 sites r²SCAN's search was repeated with twice the effort and another seed. Of their 50 lowest barriers, 37 stayed within 0.05 eV. The rest moved by a median of 24%, and three several-fold, mostly as the defect began in another form. At the full cutoff and with opposite finite differences, 12 hops' r²SCAN prefactors moved by 0.08 of a decade (root mean square; 20%), but the harmonic approximation itself wasn't tested. Converged again in cells eight times as large, in r²SCAN at the lower cutoff, 61 barriers moved by 0.10 eV (root mean square; 12% of their mean), and most where the defect rearranges the film widely. Nine more had saddles whose filled level lay over r²SCAN's conduction edge or within 0.3 eV of it, and at least four of those ionised. Even with their electrons kept at the defect, the nine fell by 25% on average (17% in HSE06 at those structures), and two by over 75%. At the same structures, 31 r²SCAN barriers differed in VASP by 0.05 eV (root mean square; 6%). Against the RPA at the same structures, 36 barriers of defects with H were on average 12% lower in r²SCAN, and 7 to 8% in HSE06 and DD-PBE0, while HISS's scattered by 12%. For 24 of bare vacancies, the root mean square difference was 5% in HSE06 and DD-PBE0, 10% in r²SCAN and 14% in HISS. ", "lab_check": "We found no measurement of single hops in a film, or of H⁻'s, so only H⁺'s long-range diffusion was tested. For H⁺ in crystalline In₂O₃, HSE06's diffusivity at 450 °C was 6 times the measured one, within our bar of 30 times, but its activation energy was 44% (0.21 eV) too high, which misses our bar of 25%. In amorphous InGaZnO₄, HSE06's diffusivity (a geometric mean of eight cells) was off from four measured ones by a factor of 12 (from the logarithms' root mean square), within the bar of 30, being about 12 times too low at 100 °C and 19 times too high at 400. Its activation energy was 54% (0.44 eV) over the slope through those four, which misses the bar of 25%, and the other methods' were 46 to 68% over. The search was widened after the first comparison, in which HSE06 had a factor of 14 and 61%. The four are from one study, by way of a later paper's figure, of films rich in H whose ratio we took to be 1:1:1, and don't lie on one line: deuterium's slope up to 200 °C is 0.89 eV, and H's from 300 °C is 1.29. In crystalline ZnO, where we set no bar as measured slopes disagree, HSE06's diffusivity at 300 °C was about 85 times two measured ones, which traps may lower. Models of films' anneals and transistors' drift that were built on like calculations have missed their tests against measurements.", "cell": {"atoms": "In36 Zn36 O90", "side_Å": 12.79, "film's_density_g/cm³": 6.32}, "site": "cell 5, site 127, an O that was chosen at random, apart from its cell's others", "charges": [{"charge": "+1", "start": {"hydrogen_is": "a hydroxyl", "hydrogen": [{"nearest_O_Å": 1.002, "next_O_Å": 1.71, "between_those_O_Å": 2.71, "nearest_O's_metals": "Zn at 1.90 Å (4 O), Zn at 2.03 Å (4 O), In at 2.35 Å (5 O)", "Bader_charge_e": 0.63}]}, "search": "31 relaxations at neighbouring places, 49 NEBs and 48 saddles", "hops": [{"hop": "the proton moves to another O", "saddles_on_the_way": 2, "at_the_highest": "H turns on its O", "H_moves_Å": [3.16], "film's_change": {"furthest_move": "Zn by 0.74 Å", "move_over_0.5_Å": "1 Zn and 1 O", "bonds_broken": "1 Zn–O"}, "saddle": {"its_unstable_mode_moves_most": "H", "hydrogen": [{"nearest_O_Å": 0.96, "next_O_Å": 2.41, "between_those_O_Å": 2.99, "nearest_O's_metals": "Zn at 1.86 Å (4 O), Zn at 1.94 Å (4 O)", "Bader_charge_e": 0.53}], "atoms_within_3.5_Å_of_the_moving_H_xyz": "H 0.00 0.00 0.00; O -0.76 -0.12 -0.57; Zn 0.04 -1.59 -1.54; In 0.71 0.81 2.07; Zn -1.26 1.51 -1.31; O 0.04 -1.13 2.12; O 1.67 -1.80 -0.34; O 2.18 1.25 0.73; Zn 2.97 -0.45 0.27; O 0.23 2.82 -1.23; O -0.92 -2.95 -0.47; In 0.50 -2.90 1.16; O -0.59 2.37 2.06; Zn 1.98 2.85 -0.31; O -3.00 -1.26 1.27", "imaginary_wavenumber_cm⁻¹": 444}, "end": {"hydrogen_is": "a hydroxyl", "hydrogen": [{"nearest_O_Å": 0.993, "next_O_Å": 1.74, "between_those_O_Å": 2.72, "nearest_O's_metals": "Zn at 2.03 Å (4 O), Zn at 2.07 Å (4 O), In at 2.20 Å (6 O)", "Bader_charge_e": 0.61}]}, "end_over_the_start_eV": {"r²SCAN": 0.66, "HSE06": 0.72, "DD-PBE0": 0.72, "HISS": 0.76, "HSE06, relaxed": 0.72}, "barrier_eV": {"r²SCAN": 1.13, "HSE06": 1.05, "DD-PBE0": 1.06, "HISS": 0.99, "HSE06, relaxed": 1.05}, "barrier's_range_across_methods": {"eV": 0.15, "percent_of_their_mean": 14}, "zero-point_change_eV": 0.0, "rates": {"100 °C": {"prefactor_THz": 10.0, "log10_of_the_rate_per_second": {"r²SCAN": -2.3, "HSE06": -1.2, "DD-PBE0": -1.3, "HISS": -0.3, "HSE06, relaxed": -1.1}, "range_in_decades": 2.0, "H's_rate_over_D's": 1.3}, "250 °C": {"prefactor_THz": 12.0, "log10_of_the_rate_per_second": {"r²SCAN": 2.1, "HSE06": 2.9, "DD-PBE0": 2.9, "HISS": 3.6, "HSE06, relaxed": 3.0}, "range_in_decades": 1.4, "H's_rate_over_D's": 1.2}, "400 °C": {"prefactor_THz": 13.0, "log10_of_the_rate_per_second": {"r²SCAN": 4.6, "HSE06": 5.2, "DD-PBE0": 5.2, "HISS": 5.7, "HSE06, relaxed": 5.3}, "range_in_decades": 1.1, "H's_rate_over_D's": 1.2}}}, {"hop": "the proton moves to another O", "saddles_on_the_way": 2, "H_moves_Å": [2.84], "film's_change": {"furthest_move": "Zn by 0.64 Å", "move_over_0.5_Å": "1 Zn and 1 O", "bonds_broken": "1 Zn–O"}, "saddle": {"its_unstable_mode_moves_most": "H", "hydrogen": [{"nearest_O_Å": 1.172, "next_O_Å": 1.29, "between_those_O_Å": 2.43, "nearest_O's_metals": "Zn at 1.91 Å (4 O), Zn at 1.96 Å (3 O), In at 2.29 Å (5 O)", "Bader_charge_e": 0.6}], "atoms_within_3.5_Å_of_the_moving_H_xyz": "H 0.00 0.00 0.00; O -0.99 0.63 0.00; O 0.85 -0.96 0.09; Zn -1.32 -0.87 -1.22; Zn 2.28 0.30 0.74; In -0.31 1.35 2.06; In -0.32 -2.28 1.50; O 1.48 1.98 1.21; O -0.72 -0.60 2.60; O -1.80 -2.30 -0.07; Zn -1.88 2.06 -0.89; Zn 1.88 -1.84 -1.43; O -0.94 -1.03 -3.00", "imaginary_wavenumber_cm⁻¹": 846}, "end": {"hydrogen_is": "a hydroxyl", "hydrogen": [{"nearest_O_Å": 0.992, "next_O_Å": 1.75, "between_those_O_Å": 2.71, "nearest_O's_metals": "Zn at 2.08 Å (4 O), Zn at 2.08 Å (4 O), In at 2.34 Å (5 O)", "Bader_charge_e": 0.59}]}, "end_over_the_start_eV": {"r²SCAN": 1.06, "HSE06": 1.09, "DD-PBE0": 1.09, "HISS": 1.11, "HSE06, relaxed": 1.09}, "barrier_eV": {"r²SCAN": 1.32, "HSE06": 1.37, "DD-PBE0": 1.37, "HISS": 1.46, "HSE06, relaxed": 1.36}, "barrier's_range_across_methods": {"eV": 0.14, "percent_of_their_mean": 10}, "zero-point_change_eV": -0.13, "other_saddles_that_slow_it": [{"over_r²SCAN's_highest_eV": {"r²SCAN": -0.19, "HSE06": -0.31, "DD-PBE0": -0.32, "HISS": -0.48}, "imaginary_wavenumber_cm⁻¹": 444, "zero-point_change_eV": 0.0, "prefactor_THz": {"100 °C": 10.0, "250 °C": 12.0, "400 °C": 13.0}}], "rates": {"100 °C": {"prefactor_THz": 1400.0, "log10_of_the_rate_per_second": {"r²SCAN": -2.9, "HSE06": -3.3, "DD-PBE0": -3.4, "HISS": -4.6, "HSE06, relaxed": -3.2}, "range_in_decades": 1.8, "H's_rate_over_D's": 3.3}, "250 °C": {"prefactor_THz": 440.0, "log10_of_the_rate_per_second": {"r²SCAN": 1.7, "HSE06": 1.5, "DD-PBE0": 1.4, "HISS": 0.5, "HSE06, relaxed": 1.5}, "range_in_decades": 1.2, "H's_rate_over_D's": 2.2}, "400 °C": {"prefactor_THz": 250.0, "log10_of_the_rate_per_second": {"r²SCAN": 4.3, "HSE06": 4.1, "DD-PBE0": 4.1, "HISS": 3.4, "HSE06, relaxed": 4.2}, "range_in_decades": 0.8, "H's_rate_over_D's": 1.8}}, "notes": ["Its rates, and H's over D's (in r²SCAN), count the other saddle given too, while the barrier and the prefactor beside them are those of r²SCAN's highest alone. A height over it is from single points at both saddles, as the search left them, with spin tested only at a narrow gap. Relaxed HSE06 takes HSE06's."]}, {"hop": "the proton moves to another O", "saddles_on_the_way": 2, "at_the_highest": "H turns on its O", "H_moves_Å": [3.06], "film's_change": {"furthest_move": "In by 0.52 Å", "move_over_0.5_Å": "1 In and 1 Zn", "bonds_broken": "1 In–O and 1 Zn–O", "bonds_made": "1 Zn–O"}, "saddle": {"its_unstable_mode_moves_most": "H", "hydrogen": [{"nearest_O_Å": 0.969, "next_O_Å": 2.28, "between_those_O_Å": 3.2, "nearest_O's_metals": "In at 2.17 Å (5 O), In at 2.18 Å (6 O)", "Bader_charge_e": 0.55}], "atoms_within_3.5_Å_of_the_moving_H_xyz": "H 0.00 0.00 0.00; O -0.15 -0.32 -0.90; O 1.05 1.00 1.76; In 1.60 -1.01 1.30; O -1.99 0.69 1.08; In -1.96 0.89 -1.05; In -0.02 -2.35 -1.66; O -0.16 -1.83 2.28; In -0.88 2.41 1.54; Zn -1.79 -0.54 2.58; O -1.19 2.97 -0.55; O 2.46 0.81 -2.13; O -1.29 -3.22 -0.17", "imaginary_wavenumber_cm⁻¹": 460}, "end": {"hydrogen_is": "a hydroxyl", "hydrogen": [{"nearest_O_Å": 0.974, "next_O_Å": 2.2, "between_those_O_Å": 2.78, "nearest_O's_metals": "In at 2.18 Å (5 O), In at 2.28 Å (6 O), In at 2.42 Å (6 O)", "Bader_charge_e": 0.57}]}, "end_over_the_start_eV": {"r²SCAN": 0.86, "HSE06": 0.92, "DD-PBE0": 0.92, "HISS": 0.9, "HSE06, relaxed": 0.92}, "barrier_eV": {"r²SCAN": 1.42, "HSE06": 1.44, "DD-PBE0": 1.44, "HISS": 1.38, "HSE06, relaxed": 1.44}, "barrier's_range_across_methods": {"eV": 0.06, "percent_of_their_mean": 4}, "zero-point_change_eV": -0.01, "rates": {"100 °C": {"prefactor_THz": 21.0, "log10_of_the_rate_per_second": {"r²SCAN": -5.8, "HSE06": -6.1, "DD-PBE0": -6.2, "HISS": -5.4, "HSE06, relaxed": -6.1}, "range_in_decades": 0.8, "H's_rate_over_D's": 1.4}, "250 °C": {"prefactor_THz": 24.0, "log10_of_the_rate_per_second": {"r²SCAN": -0.3, "HSE06": -0.5, "DD-PBE0": -0.5, "HISS": 0.0, "HSE06, relaxed": -0.5}, "range_in_decades": 0.6, "H's_rate_over_D's": 1.3}, "400 °C": {"prefactor_THz": 26.0, "log10_of_the_rate_per_second": {"r²SCAN": 2.8, "HSE06": 2.6, "DD-PBE0": 2.6, "HISS": 3.1, "HSE06, relaxed": 2.7}, "range_in_decades": 0.4, "H's_rate_over_D's": 1.3}}}], "notes": ["It also shifts to and from a neighbouring place, over less than 0.2 eV and with too low a barrier back to count as a hop."]}, {"charge": "−1", "start": {"hydrogen_is": "H on metal", "hydrogen": [{"nearest_O_Å": 2.779, "its_metals": "Zn at 1.73 Å (3 O), In at 1.92 Å (5 O)", "Bader_charge_e": -0.45}]}, "search": "43 relaxations at neighbouring places, 20 NEBs and 21 saddles", "ionising": "It can give electrons to the conduction band, as it becomes a hydroxyl. In r²SCAN the lowest such way found has its top 1.16 eV over the start. That is only an upper bound, and has no rate, since the band lies well over its true edge at this k-point.", "hops": [{"hop": "H moves among the metals", "saddles_on_the_way": 3, "H_moves_Å": [3.79], "film's_change": {"furthest_move": "Zn by 1.03 Å", "move_over_0.5_Å": "1 Zn, 5 O and 2 In", "bonds_broken": "2 In–O and 2 Zn–O", "bonds_made": "4 In–O and 2 Zn–O"}, "saddle": {"its_unstable_mode_moves_most": "H", "hydrogen": [{"nearest_O_Å": 2.426, "its_metals": "Zn at 1.75 Å (4 O), In at 2.26 Å (5 O), In at 2.30 Å (5 O)", "Bader_charge_e": -0.46}], "atoms_within_3.5_Å_of_the_moving_H_xyz": "H 0.00 0.00 0.00; Zn 0.37 -0.41 -1.66; In -2.21 -0.44 -0.20; In -0.05 0.71 2.19; O -1.38 0.81 -1.83; O -1.83 1.27 1.01; O 2.02 -1.17 -0.76; O 0.24 -1.44 2.02; Zn 0.11 -2.50 0.39; O -1.39 -2.23 -0.95; O 2.07 0.91 1.69; Zn 2.84 -0.66 0.87; In -1.59 2.61 -0.68", "imaginary_wavenumber_cm⁻¹": 78}, "end": {"hydrogen_is": "H on metal", "hydrogen": [{"nearest_O_Å": 2.436, "its_metals": "Zn at 1.65 Å (3 O), Zn at 1.82 Å (4 O), In at 1.98 Å (5 O)", "Bader_charge_e": -0.45}]}, "end_over_the_start_eV": {"r²SCAN": 0.97, "HSE06": 1.06, "DD-PBE0": 1.07, "HISS": 1.15, "HSE06, relaxed": 1.1}, "barrier_eV": {"r²SCAN": 1.14, "HSE06": 1.17, "DD-PBE0": 1.17, "HISS": 1.23, "HSE06, relaxed": 1.2}, "barrier's_range_across_methods": {"eV": 0.08, "percent_of_their_mean": 7}, "zero-point_change_eV": -0.01, "rates": {"100 °C": {"prefactor_THz": 2.1, "log10_of_the_rate_per_second": {"r²SCAN": -3.1, "HSE06": -3.4, "DD-PBE0": -3.5, "HISS": -4.3, "HSE06, relaxed": -3.8}, "range_in_decades": 1.1, "H's_rate_over_D's": 1.1}, "250 °C": {"prefactor_THz": 2.0, "log10_of_the_rate_per_second": {"r²SCAN": 1.3, "HSE06": 1.1, "DD-PBE0": 1.0, "HISS": 0.5, "HSE06, relaxed": 0.8}, "range_in_decades": 0.8, "H's_rate_over_D's": 1.1}, "400 °C": {"prefactor_THz": 2.0, "log10_of_the_rate_per_second": {"r²SCAN": 3.7, "HSE06": 3.6, "DD-PBE0": 3.5, "HISS": 3.1, "HSE06, relaxed": 3.3}, "range_in_decades": 0.6, "H's_rate_over_D's": 1.1}}}, {"hop": "H moves among the metals", "saddles_on_the_way": 3, "at_the_highest": "a rearrangement on the way", "H_moves_Å": [4.12], "film's_change": {"furthest_move": "O by 1.12 Å", "move_over_0.5_Å": "7 O, 4 Zn and 2 In", "bonds_broken": "3 In–O and 3 Zn–O", "bonds_made": "3 In–O and 5 Zn–O"}, "saddle": {"its_unstable_mode_moves_most": "H", "hydrogen": [{"nearest_O_Å": 2.428, "its_metals": "Zn at 1.68 Å (4 O), In at 2.37 Å (5 O)", "Bader_charge_e": -0.42}], "atoms_within_3.5_Å_of_the_moving_H_xyz": "H 0.00 0.00 0.00; Zn 1.04 0.21 -1.30; In -2.02 -1.02 0.71; O -0.85 1.37 -1.82; In -0.64 2.37 -0.02; O -1.82 1.21 1.25; O 2.44 -0.92 -0.65; O -0.51 -2.44 1.08; O 1.96 1.23 1.75; O -2.78 -1.00 -1.25; In 2.99 -0.47 1.31; O 2.48 1.77 -1.43", "imaginary_wavenumber_cm⁻¹": 154}, "end": {"hydrogen_is": "H on metal", "hydrogen": [{"nearest_O_Å": 2.518, "its_metals": "Zn at 1.59 Å (3 O), In at 1.89 Å (4 O)", "Bader_charge_e": -0.4}]}, "end_over_the_start_eV": {"r²SCAN": 0.96, "HSE06": 0.89, "DD-PBE0": 0.89, "HISS": 0.79, "HSE06, relaxed": 0.92}, "barrier_eV": {"r²SCAN": 1.24, "HSE06": 1.23, "DD-PBE0": 1.23, "HISS": 1.23, "HSE06, relaxed": 1.25}, "barrier's_range_across_methods": {"eV": 0.03, "percent_of_their_mean": 2}, "zero-point_change_eV": -0.02, "rates": {"100 °C": {"prefactor_THz": 13.0, "log10_of_the_rate_per_second": {"HSE06": -3.4, "DD-PBE0": -3.6, "HISS": -3.5, "HSE06, relaxed": -3.8}, "range_in_decades": 0.4, "H's_rate_over_D's": 1.3}, "250 °C": {"prefactor_THz": 13.0, "log10_of_the_rate_per_second": {"HSE06": 1.3, "DD-PBE0": 1.2, "HISS": 1.3, "HSE06, relaxed": 1.0}, "range_in_decades": 0.3, "H's_rate_over_D's": 1.2}, "400 °C": {"prefactor_THz": 12.0, "log10_of_the_rate_per_second": {"HSE06": 3.9, "DD-PBE0": 3.8, "HISS": 3.9, "HSE06, relaxed": 3.7}, "range_in_decades": 0.2, "H's_rate_over_D's": 1.2}}, "notes": ["At the saddle, in r²SCAN, the highest filled level lies over the conduction edge or within 0.3 eV of it, so in a larger cell the band may take its electrons."]}]}], "note_on_the_runs": "A run of rough relaxations has up to four, with the time of all and the steps of the longest.", "run_times": ["rough r²SCAN relaxations of a search, in our DFT code, 15 runs (163 atoms): 86 to 450 s each on 8 vCPUs (AMD EPYC, Intel Xeon).", "rough r²SCAN bands, with their saddles and descents, in our DFT code, 69 runs (163 atoms): 165 to 2,312 s each on 8 vCPUs (AMD EPYC, Intel Xeon).", "r²SCAN saddle search and single point, in our DFT code, 6 runs (163 atoms): 180 to 265 s each on 8 vCPUs (AMD EPYC, Intel Xeon).", "single points in HSE06, DD-PBE0, HISS, with the search for lower states, in our DFT code, 9 runs (163 atoms): 36 to 88 s each on one H200.", "HSE06 saddle search and single point, in our DFT code, 5 runs (163 atoms): 26 to 37 s each on one H200.", "r²SCAN relaxation and single point, in our DFT code, 5 runs (163 atoms): 146 to 158 s each on 8 vCPUs (AMD EPYC).", "HSE06 relaxation and single point, in our DFT code, 5 runs (163 atoms): 20 to 29 s each on one H200.", "the whole cell's rough r²SCAN force constants, by finite differences, in our DFT code, 6 runs (163 atoms): 152 to 164 s each on one H200.", "single points in HSE06, DD-PBE0, HISS, with the search for lower states, in our DFT code (163 atoms): 43 s on one H100.", "rough r²SCAN relaxations of a search, in our DFT code, 6 runs (163 atoms): 421 to 1,188 s each on 4 vCPUs (AMD EPYC, Intel Xeon).", "the whole cell's rough r²SCAN force constants, by finite differences, in our DFT code (163 atoms): 163 s on one H100.", "single points in r²SCAN, HSE06, DD-PBE0, HISS, with the search for lower states, in our DFT code, 2 runs (163 atoms): 39 to 64 s each on one H100."]}